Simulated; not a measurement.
{"formula": "YSc3Ni8", "space_group": "P3m1", "property": "plasma frequency and Fermi velocity", "method": {"name": "r²SCAN", "program": "The DFT code and BoltzTraP2 26.3.1", "known_error": "In our tests on 28 metals, its plasma frequencies missed the measured ones by 13% in the median and were mostly too high, most of all in the magnets Fe and FeSn, at 1.7 and 2.6 times the measured."}, "notes": ["BoltzTraP2 interpolated the bands from 348 irreducible k-points. The sums over the Fermi surface are at 300 K, without spin–orbit coupling. The plasma frequency is Drude's, unscreened. All electrons are taken to have one mean free path λ, which isn't calculated. Correlations that make electrons heavier are left out."], "structure": {"cell": {"a": 4.906, "c": 7.984}, "sites": [["Y", "1a", 0, 0, 0], ["Sc", "1a", 0, 0, 0.38], ["Sc", "1b", "1/3", "2/3", 0.4933], ["Sc", "1b", "1/3", "2/3", 0.859], ["Ni", "1c", "2/3", "1/3", 0.4323], ["Ni", "1c", "2/3", "1/3", 0.933], ["Ni", "3d", 0.499, 0.501, 0.1888], ["Ni", "3d", 0.8328, 0.1672, 0.6794]], "relaxed_in": "r²SCAN", "starting_structure": "a calculated one from the Alexandria database"}, "values": {"plasma_frequency_eV": 2.35, "rms_fermi_velocity_1e5_m_per_s": 2.03, "resistivity_times_mean_free_path_1e-16_ohm_m2": 21.7, "lowest_plasma_frequency_eV": 2.02, "highest_plasma_frequency_eV": 2.91, "resistivity_times_mean_free_path_along_best_axis_1e-16_ohm_m2": 14.9, "resistivity_times_mean_free_path_along_worst_axis_1e-16_ohm_m2": 28.0}, "ground_state": {"method": "r²SCAN", "program": "dft", "energy_above_hull_meV_per_atom": 27, "magnetic_order": "none"}, "notes_on_the_results": {"notes": ["The plasma frequency is 2.02 eV in the ab plane and 2.91 along c, with a root mean square of 2.35. On their own k-mesh, these sums have 0.71 states per eV and atom at the Fermi level.", "The resistivity times λ is 28.0 × 10⁻¹⁶ Ω m² in the ab plane and 14.9 along c, with a harmonic mean of 21.7."]}, "run_times": {"this_property": ["r²SCAN single point with band energies (12 atoms, 320 k-points, bands at 54 k-points): 35 s on 4 vCPUs (AMD EPYC).", "r²SCAN single point with band energies, 4 runs (12 atoms, 320 k-points): from 24 s (bands at 173 k-points) to 37 s (bands at 320 k-points) on 16 vCPUs (AMD EPYC), summing to 2.0 min.", "BoltzTraP2, band interpolation and Boltzmann transport, 3 runs (12 atoms, 9 bands): from 5 s (54 irreducible k-points) to 5 s (348 irreducible k-points) on 4 vCPUs (AMD EPYC), summing to 15 s.", "Together these used 35 vCPU-minutes."]}}